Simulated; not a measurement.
{"material": "Ti₂N on AlGaN₂(000-1)", "family": "contacts to nitride semiconductors", "design": {"semiconductor": "AlGaN2", "face": "(000-1)", "contact": "Ti2N"}, "name": "Ti₂N on AlGaN₂(000-1)", "semiconductor": "AlGaN2", "semiconductor_face": "(000-1)", "contact": "Ti2N", "contact_structure": "relaxed from COD 1100031", "contact_space_group": "P4_2/mnm", "spin": "none, so any magnetic order is left out", "terminating_element": null, "segregated_element": null, "method": "Periodic cells of alternating semiconductor and contact, each with two interfaces and its own orientation of the contact, which takes the strain. The learned potential PET-MAD chose each cell's endings and arrangement. Our DFT code then relaxed all but the semiconductor's middle in r²SCAN (PAW, 480 eV). A barrier joins r²SCAN's Fermi level to the bulk's HSE06 band edges through the electrostatic potential in that middle, with spin–orbit coupling in the valence edge. It is the named face's, and the interface energy is the mean of that face's and the opposite one's. The interface energy is against the bulk semiconductor and the strained contact, whose strain energy is the learned potential's, at the chemical potentials given, which are in the middle of any range that is left free, and against the pure element for any added atoms. That with no reservoir has each cell at the potentials that favour it least, of those that the two crystals allow with the difference between the two mixed elements held as given. A relaxation has settled once its forces are under 0.12 eV/Å and the next step promises under 0.03 eV, or once they are under 0.35 eV/Å and two steps have gained under 0.03 eV.", "check_against_measurements": {"summary": "This method failed its comparison with measurements on such contacts. Against published electron barriers of 13 contacts on GaN and AlN, it was 1.16 eV off (root mean square), though studies of n-type and p-type layers differ by more than that among themselves. Within one study, the difference between two contacts was 1.00 eV off, which is worse than the 0.42 eV of predicting none. AlGaN₂, BN, most compounds and interface energies are unchecked. That comparison came before the search was made to favour stoichiometric faces, and a rerun of most of its cases was still worse than predicting none. The calculated gaps of GaN and AlN are 3.15 and 5.61 eV, against a measured 3.43 (Liu et al., MRS Proceedings) and 6.02 (Physical Review B 82, 075208, 2010). So these values are this method's, and aren't known to be a real contact's.", "properties": {}}, "notes": ["across this face the ordered alloy is a stack of pure planes, and each face is tried with only three of its four endings, so which parent compound's layer the contact meets, and a surplus of up to a plane, needn't be a preference", "on this polar face the barrier is rough, as the potential's slope in the semiconductor's middle is followed in a straight line to the face", "every interface is clean and at 0 K; the search lets the outer 3 to 4 Å of each crystal mix, which for a reactive metal can take up most or all of the contact, as that may be only 11 Å thick", "the search is short and can miss the lowest arrangement, and the barriers have no image lowering or band bending", "the k-mesh is shifted to leave out the zone's centre, so states at a band's very edge aren't sampled; a negative barrier means that the Fermi level lies in the band, and its size is rough", "VASP supplied the band edges' small steps from the k-mesh to the true extrema, and the spin–orbit shift", "the two mixed elements' chemical potentials differ as the energies of formation of AlN and GaN do, or as nearly as the contact allows", "AlGaN₂ is an ordered crystal, which stands for the alloy with equal parts", "the search could add or remove outer atoms, so the element that meets the contact needn't be the one that usually ends this face"], "caution": "Some of these results are doubtful; see the notes after them.", "electron_barrier_eV": 1.54, "hole_barrier_eV": 2.64, "hse06_band_gap_eV": 4.18, "interface_energy_J_per_m2": -0.01, "interface_energy_with_no_reservoir_J_per_m2": 0.65, "values_are": "means over the cells", "cells_without_a_result": 0, "barrier_standard_error_eV": 0.25, "barrier_standard_error_is": "from these cells' scatter", "chemical_potentials_against_the_elements_eV": {"Al": -2.6, "Ga": -0.65, "N": -0.65, "Ti": -1.88}, "cells": [{"contact_face": "(210)", "contact_strains_percent": [4.1, -1.3], "area_angstrom2": 68.5, "formula": "Al32Ga33N98Ti48", "electron_barrier_eV": 1.79, "hole_barrier_eV": 2.39, "interface_energy_J_per_m2": -0.26, "rough_electron_barrier_at_the_opposite_face_eV": 1.3, "k_mesh": [4, 4, 1], "largest_force_eV_per_angstrom": 0.089, "relaxation_settled": true, "thickest_mixed_layer_angstrom": 1.5, "contact_atoms": 73, "contact_atoms_over_3.6_angstrom_from_the_semiconductors": 32, "structure_from_the_learned_potential": {"lattice_angstrom": [[6.291, 0.0, 0.0], [0.0, 10.896, 0.0], [0.051, 4.481, 35.212]], "species": ["N", "N", "Ti", "Ti", "Ti", "Ti", "N", "N", "N", "N", "N", "N", "Ti", "Ti", "N", "N", "Ti", "Ti", "Ti", "Ti", "Ti", "Ti", "N", "N", "N", "N", "N", "Ga", "Ga", "Ga", "Ga", "Ga", "Ga", "N", "N", "Ga", "N", "N", "N", "Ga", "N", "N", "N", "Ga", "Al", "Al", "Al", "Al", "Al", "Al", "Al", "Al", "N", "N", "N", "N", "N", "N", "N", "N", "Ga", "Ga", "Ga", "Ga", "Ga", "Ga", "Ga", "Ga", "N", "N", "N", "N", "N", "N", "N", "N", "Al", "Al", "Al", "Al", "Al", "Al", "Al", "Al", "N", "N", "N", "N", "N", "N", "N", "N", "Ga", "Ga", "Ga", "Ga", "Ga", "Ga", "Ga", "Ga", "N", "N", "N", "N", "N", "N", "N", "N", "Al", "Al", "Al", "Al", "Al", "Al", "Al", "Al", "N", "N", "N", "N", "N", "N", "N", "N", "Ga", "Ga", "Ga", "Ga", "Ga", "Ga", "Ga", "Ga", "N", "N", "N", "N", "N", "N", "N", "N", "Al", "Al", "Al", "Al", "Al", "Al", "Al", "Al", "N", "N", "N", "N", "N", "N", "N", "N", "Ti", "Ti", "Ti", "Ti", "N", "N", "N", "Ti", "Ti", "Ti", "Ti", "N", "N", "N", "N", "Ti", "Ti", "Ti", "Ti", "N", "N", "Ti", "Ti", "Ti", "Ti", "N", "N", "Ti", "Ti", "Ti", "Ti", "N", "N", "Ti", "Ti", "Ti", "Ti", "N", "N", "Ti", "Ti", "Ti", "Ti", "N", "N", "Ti", "Ti", "Ti", "Ti", "N", "N", "Ti", "Ti", "Ti", "Ti"], "cartesian_positions_angstrom": [[3.114, 5.038, -13.799], [6.256, 5.031, -13.749], [1.538, 6.525, -13.423], [4.695, 6.494, -13.408], [1.515, 0.983, -13.178], [4.69, 0.962, -13.186], [4.695, 8.39, -12.342], [1.542, 8.406, -12.346], [4.516, 2.798, -12.258], [1.574, 2.91, -12.19], [3.106, 0.133, -12.193], [6.259, 0.141, -12.204], [2.996, 4.502, -11.912], [0.13, 4.579, -11.726], [4.7, 5.864, -11.45], [1.57, 5.934, -11.34], [6.266, 7.445, -11.221], [3.113, 7.426, -11.228], [1.546, 9.97, -10.95], [4.696, 9.966, -10.957], [3.162, 1.716, -10.902], [6.284, 1.846, -10.705], [3.116, 9.078, -9.992], [6.275, 9.082, -9.988], [4.693, 0.958, -9.909], [6.15, 3.65, -9.906], [1.553, 0.982, -9.909], [4.488, 4.757, -9.82], [3.158, 9.075, -8.04], [6.272, 9.084, -8.035], [0.04, 3.617, -7.956], [4.715, 0.907, -7.952], [1.583, 0.891, -7.96], [3.15, 5.444, -7.178], [4.739, 2.726, -7.281], [1.57, 6.356, -7.519], [1.567, 8.206, -7.324], [4.718, 8.162, -7.332], [-0.008, 5.419, -7.231], [4.712, 6.342, -7.986], [6.292, 10.885, -7.32], [3.15, 10.874, -7.318], [1.602, 2.718, -7.306], [3.165, 3.652, -7.914], [6.268, 5.429, -5.326], [1.57, 8.22, -5.37], [-0.001, -0.0, -5.408], [1.583, 2.715, -5.382], [3.162, 5.438, -5.299], [4.718, 8.177, -5.409], [3.15, 10.893, -5.406], [4.727, 2.713, -5.376], [4.72, 6.367, -4.802], [-0.008, 9.085, -4.829], [4.719, 0.901, -4.829], [0.008, 3.619, -4.813], [1.564, 6.374, -4.842], [3.151, 9.082, -4.829], [1.575, 0.901, -4.835], [3.151, 3.62, -4.808], [4.718, 6.356, -2.846], [0.0, 9.08, -2.846], [4.718, 0.908, -2.846], [0.0, 3.632, -2.846], [1.573, 6.356, -2.846], [3.145, 9.08, -2.846], [1.573, 0.908, -2.846], [3.145, 3.632, -2.846], [6.291, 5.448, -2.178], [1.573, 8.172, -2.178], [0.0, 0.0, -2.178], [1.573, 2.724, -2.178], [3.145, 5.448, -2.178], [4.718, 8.172, -2.178], [3.145, 10.896, -2.178], [4.718, 2.724, -2.178], [6.291, 5.448, -0.286], [1.573, 8.172, -0.286], [0.0, 0.0, -0.286], [1.573, 2.724, -0.286], [3.145, 5.448, -0.286], [4.718, 8.172, -0.286], [3.145, 10.896, -0.286], [4.718, 2.724, -0.286], [4.718, 6.356, 0.286], [0.0, 9.08, 0.286], [4.718, 0.908, 0.286], [0.0, 3.632, 0.286], [1.573, 6.356, 0.286], [3.145, 9.08, 0.286], [1.573, 0.908, 0.286], [3.145, 3.632, 0.286], [4.718, 6.356, 2.252], [0.0, 9.08, 2.252], [4.718, 0.908, 2.252], [0.0, 3.632, 2.252], [1.573, 6.356, 2.252], [3.145, 9.08, 2.252], [1.573, 0.908, 2.252], [3.145, 3.632, 2.252], [6.291, 5.448, 2.919], [1.573, 8.172, 2.919], [0.0, 0.0, 2.919], [1.573, 2.724, 2.919], [3.145, 5.448, 2.919], [4.718, 8.172, 2.919], [3.145, 10.896, 2.919], [4.718, 2.724, 2.919], [6.292, 5.454, 4.802], [1.574, 8.174, 4.812], [0.004, -0.005, 4.804], [1.574, 2.722, 4.808], [3.147, 5.454, 4.802], [4.719, 8.175, 4.811], [3.144, 10.891, 4.804], [4.719, 2.723, 4.799], [4.719, 6.358, 5.401], [0.0, 9.077, 5.407], [4.718, 0.902, 5.38], [-0.004, 3.64, 5.376], [1.573, 6.356, 5.403], [3.146, 9.077, 5.407], [1.572, 0.901, 5.392], [3.15, 3.64, 5.376], [3.155, 3.654, 7.314], [6.282, 3.654, 7.314], [4.717, 0.878, 7.322], [4.719, 6.366, 7.352], [1.574, 6.361, 7.356], [6.29, 9.082, 7.368], [3.146, 9.083, 7.369], [1.571, 0.885, 7.347], [1.573, 2.744, 7.923], [4.718, 2.712, 7.972], [3.153, 10.896, 8.046], [6.279, 10.895, 8.046], [6.287, 5.454, 8.047], [3.15, 5.454, 8.047], [4.718, 8.169, 8.053], [1.572, 8.169, 8.055], [1.574, 2.648, 9.747], [4.72, 2.597, 9.805], [6.29, 5.496, 9.927], [3.156, 5.496, 9.927], [6.294, 0.037, 9.951], [3.136, 0.036, 9.952], [4.721, 8.174, 9.928], [1.576, 8.164, 9.933], [1.567, 0.966, 10.418], [3.152, 3.6, 10.49], [6.289, 3.6, 10.49], [3.152, 9.077, 10.527], [6.288, 9.078, 10.529], [1.577, 6.35, 10.562], [4.722, 6.369, 10.578], [4.714, 0.909, 10.607], [1.585, 3.983, 12.04], [4.73, 3.978, 12.048], [0.144, 9.132, 12.503], [3.026, 9.135, 12.505], [1.59, 10.59, 12.734], [6.301, 5.162, 12.704], [3.159, 5.163, 12.704], [1.583, 6.479, 12.729], [0.127, 1.154, 12.991], [3.064, 1.154, 13.0], [4.73, 6.482, 12.746], [1.586, 2.693, 13.483], [4.73, 2.746, 13.491], [4.73, 8.359, 13.53], [1.585, 8.211, 13.754], [4.734, 10.144, 14.611], [3.164, 4.214, 14.528], [6.295, 4.214, 14.528], [1.587, 10.125, 14.711], [6.308, 0.625, 14.956], [3.161, 0.625, 14.957], [3.189, 7.715, 15.001], [6.272, 7.715, 15.002], [4.733, 1.956, 15.337], [1.586, 1.968, 15.385], [4.73, 3.921, 15.964], [1.584, 3.928, 15.963], [4.733, 5.849, 16.635], [1.588, 5.844, 16.643], [3.161, 0.2, 16.97], [6.303, 0.199, 16.971], [3.157, 7.221, 17.004], [6.307, 7.222, 17.002], [3.165, 3.41, 17.336], [6.299, 3.41, 17.337], [4.732, 8.613, 17.329], [1.586, 8.61, 17.35], [4.734, 10.536, 18.221], [1.584, 10.541, 18.226], [4.734, 1.577, 19.102], [1.59, 1.579, 19.104], [3.162, 6.768, 19.029], [6.301, 6.768, 19.028], [3.16, 2.993, 19.428], [6.306, 2.994, 19.426], [3.161, 9.958, 19.458], [6.307, 9.966, 19.47], [4.73, 4.334, 19.55], [1.59, 4.339, 19.558], [4.736, 6.284, 20.227], [1.585, 6.286, 20.232], [4.737, 8.117, 21.139], [1.566, 8.147, 21.089], [3.164, 2.838, 21.603], [6.312, 2.803, 21.583]]}, "structure_relaxed_in_r2scan": {"lattice_angstrom": [[6.291, 0.0, 0.0], [0.0, 10.896, 0.0], [0.046, 4.41, 35.174]], "species": ["N", "N", "Ti", "Ti", "Ti", "Ti", "N", "N", "N", "N", "N", "N", "Ti", "Ti", "N", "N", "Ti", "Ti", "Ti", "Ti", "Ti", "Ti", "N", "N", "N", "N", "N", "Ga", "Ga", "Ga", "Ga", "Ga", "Ga", "N", "N", "Ga", "N", "N", "N", "Ga", "N", "N", "N", "Ga", "Al", "Al", "Al", "Al", "Al", "Al", "Al", "Al", "N", "N", "N", "N", "N", "N", "N", "N", "Ga", "Ga", "Ga", "Ga", "Ga", "Ga", "Ga", "Ga", "N", "N", "N", "N", "N", "N", "N", "N", "Al", "Al", "Al", "Al", "Al", "Al", "Al", "Al", "N", "N", "N", "N", "N", "N", "N", "N", "Ga", "Ga", "Ga", "Ga", "Ga", "Ga", "Ga", "Ga", "N", "N", "N", "N", "N", "N", "N", "N", "Al", "Al", "Al", "Al", "Al", "Al", "Al", "Al", "N", "N", "N", "N", "N", "N", "N", "N", "Ga", "Ga", "Ga", "Ga", "Ga", "Ga", "Ga", "Ga", "N", "N", "N", "N", "N", "N", "N", "N", "Al", "Al", "Al", "Al", "Al", "Al", "Al", "Al", "N", "N", "N", "N", "N", "N", "N", "N", "Ti", "Ti", "Ti", "Ti", "N", "N", "N", "Ti", "Ti", "Ti", "Ti", "N", "N", "N", "N", "Ti", "Ti", "Ti", "Ti", "N", "N", "Ti", "Ti", "Ti", "Ti", "N", "N", "Ti", "Ti", "Ti", "Ti", "N", "N", "Ti", "Ti", "Ti", "Ti", "N", "N", "Ti", "Ti", "Ti", "Ti", "N", "N", "Ti", "Ti", "Ti", "Ti", "N", "N", "Ti", "Ti", "Ti", "Ti"], "cartesian_positions_angstrom": [[3.108, 5.074, -13.765], [6.261, 5.057, -13.716], [1.548, 6.531, -13.396], [4.698, 6.482, -13.379], [1.507, 1.038, -13.177], [4.694, 1.021, -13.189], [4.687, 8.388, -12.381], [1.55, 8.413, -12.372], [4.486, 2.839, -12.262], [1.514, 2.927, -12.186], [3.108, 0.118, -12.191], [6.251, 0.146, -12.183], [3.017, 4.476, -11.898], [0.162, 4.583, -11.705], [4.701, 5.885, -11.45], [1.569, 5.958, -11.327], [6.27, 7.485, -11.224], [3.098, 7.464, -11.228], [1.55, 9.996, -11.034], [4.708, 10.004, -11.052], [3.16, 1.703, -10.917], [6.306, 1.852, -10.721], [3.111, 9.062, -10.01], [6.272, 9.064, -10.003], [4.696, 0.999, -9.914], [6.13, 3.668, -9.898], [1.547, 1.013, -9.904], [4.532, 4.848, -9.785], [3.154, 9.075, -8.078], [6.269, 9.083, -8.071], [0.035, 3.613, -7.964], [4.712, 0.914, -7.982], [1.578, 0.894, -7.979], [3.137, 5.434, -7.175], [4.733, 2.724, -7.274], [1.569, 6.354, -7.543], [1.564, 8.206, -7.317], [4.714, 8.177, -7.319], [-0.002, 5.418, -7.214], [4.712, 6.362, -7.953], [6.287, 10.882, -7.321], [3.147, 10.872, -7.321], [1.604, 2.722, -7.303], [3.162, 3.641, -7.988], [6.274, 5.428, -5.328], [1.57, 8.22, -5.382], [-0.004, -0.0, -5.421], [1.584, 2.72, -5.399], [3.155, 5.433, -5.31], [4.715, 8.181, -5.417], [3.148, 10.893, -5.42], [4.722, 2.712, -5.391], [4.719, 6.366, -4.794], [-0.008, 9.086, -4.816], [4.718, 0.901, -4.817], [0.005, 3.618, -4.797], [1.565, 6.378, -4.815], [3.149, 9.084, -4.815], [1.573, 0.906, -4.825], [3.152, 3.62, -4.791], [4.718, 6.356, -2.846], [0.0, 9.08, -2.846], [4.718, 0.908, -2.846], [0.0, 3.632, -2.846], [1.573, 6.356, -2.846], [3.145, 9.08, -2.846], [1.573, 0.908, -2.846], [3.145, 3.632, -2.846], [6.291, 5.448, -2.178], [1.573, 8.172, -2.178], [0.0, 0.0, -2.178], [1.573, 2.724, -2.178], [3.145, 5.448, -2.178], [4.718, 8.172, -2.178], [3.145, 10.896, -2.178], [4.718, 2.724, -2.178], [6.291, 5.448, -0.286], [1.573, 8.172, -0.286], [0.0, 0.0, -0.286], [1.573, 2.724, -0.286], [3.145, 5.448, -0.286], [4.718, 8.172, -0.286], [3.145, 10.896, -0.286], [4.718, 2.724, -0.286], [4.718, 6.356, 0.286], [0.0, 9.08, 0.286], [4.718, 0.908, 0.286], [0.0, 3.632, 0.286], [1.573, 6.356, 0.286], [3.145, 9.08, 0.286], [1.573, 0.908, 0.286], [3.145, 3.632, 0.286], [4.718, 6.356, 2.252], [0.0, 9.08, 2.252], [4.718, 0.908, 2.252], [0.0, 3.632, 2.252], [1.573, 6.356, 2.252], [3.145, 9.08, 2.252], [1.573, 0.908, 2.252], [3.145, 3.632, 2.252], [6.291, 5.448, 2.919], [1.573, 8.172, 2.919], [0.0, 0.0, 2.919], [1.573, 2.724, 2.919], [3.145, 5.448, 2.919], [4.718, 8.172, 2.919], [3.145, 10.896, 2.919], [4.718, 2.724, 2.919], [6.289, 5.455, 4.812], [1.572, 8.172, 4.819], [0.001, -0.003, 4.817], [1.572, 2.72, 4.816], [3.147, 5.454, 4.812], [4.718, 8.176, 4.818], [3.143, 10.893, 4.817], [4.718, 2.726, 4.807], [4.718, 6.364, 5.393], [0.002, 9.075, 5.4], [4.717, 0.909, 5.371], [-0.002, 3.641, 5.366], [1.573, 6.357, 5.393], [3.144, 9.075, 5.4], [1.572, 0.904, 5.385], [3.148, 3.641, 5.366], [3.155, 3.655, 7.32], [6.282, 3.655, 7.32], [4.715, 0.885, 7.327], [4.719, 6.369, 7.357], [1.574, 6.363, 7.357], [6.289, 9.072, 7.375], [3.147, 9.073, 7.376], [1.57, 0.891, 7.362], [1.573, 2.754, 7.917], [4.718, 2.72, 7.962], [3.153, 10.886, 8.005], [6.277, 10.886, 8.004], [6.29, 5.457, 8.018], [3.15, 5.457, 8.018], [4.718, 8.167, 8.058], [1.572, 8.166, 8.056], [1.571, 2.666, 9.772], [4.717, 2.621, 9.826], [6.29, 5.505, 9.916], [3.156, 5.505, 9.915], [6.288, 0.047, 9.922], [3.134, 0.048, 9.924], [4.72, 8.143, 9.968], [1.575, 8.133, 9.966], [1.564, 0.958, 10.321], [3.151, 3.628, 10.476], [6.288, 3.628, 10.476], [3.147, 9.08, 10.532], [6.292, 9.08, 10.533], [1.578, 6.32, 10.562], [4.723, 6.338, 10.565], [4.71, 0.908, 10.526], [1.585, 4.151, 12.005], [4.73, 4.142, 12.018], [0.114, 9.287, 12.492], [3.062, 9.29, 12.493], [1.597, 10.778, 12.742], [6.297, 5.274, 12.708], [3.163, 5.274, 12.71], [1.584, 6.552, 12.96], [0.138, 1.307, 13.011], [3.063, 1.316, 13.017], [4.732, 6.566, 12.959], [1.59, 2.817, 13.462], [4.735, 2.849, 13.452], [4.733, 8.533, 13.54], [1.588, 8.411, 13.734], [4.737, 10.331, 14.609], [3.158, 4.338, 14.503], [6.308, 4.334, 14.501], [1.59, 10.298, 14.698], [6.311, 0.777, 14.946], [3.164, 0.777, 14.947], [3.194, 7.965, 15.043], [6.271, 7.966, 15.044], [4.739, 2.101, 15.349], [1.589, 2.1, 15.4], [4.736, 4.043, 15.954], [1.589, 4.05, 15.964], [4.735, 5.983, 16.535], [1.59, 5.975, 16.538], [3.165, 0.25, 16.945], [6.305, 0.249, 16.943], [3.162, 7.32, 16.969], [6.307, 7.322, 16.974], [3.166, 3.565, 17.313], [6.306, 3.563, 17.318], [4.734, 8.687, 17.391], [1.587, 8.68, 17.397], [4.738, 10.604, 18.22], [1.586, 10.607, 18.221], [4.733, 1.642, 19.027], [1.591, 1.644, 19.037], [3.163, 6.751, 18.971], [6.309, 6.75, 18.978], [3.163, 3.022, 19.384], [6.308, 3.021, 19.388], [3.161, 10.017, 19.462], [6.307, 10.021, 19.466], [4.733, 4.318, 19.531], [1.592, 4.321, 19.549], [4.737, 6.26, 20.196], [1.596, 6.267, 20.2], [4.724, 8.09, 21.077], [1.563, 8.119, 21.039], [3.163, 2.801, 21.602], [6.308, 2.744, 21.572]]}}, {"contact_face": "(210)", "contact_strains_percent": [4.1, -1.3], "area_angstrom2": 68.5, "formula": "Al31Ga32N96Ti49", "electron_barrier_eV": 1.29, "hole_barrier_eV": 2.89, "interface_energy_J_per_m2": 0.24, "rough_electron_barrier_at_the_opposite_face_eV": 0.98, "k_mesh": [4, 4, 1], "largest_force_eV_per_angstrom": 0.106, "relaxation_settled": true, "thickest_mixed_layer_angstrom": 1.7, "contact_atoms": 73, "contact_atoms_over_3.6_angstrom_from_the_semiconductors": 36, "structure_from_the_learned_potential": {"lattice_angstrom": [[6.291, 0.0, 0.0], [0.0, 10.896, 0.0], [-1.833, 4.339, 34.227]], "species": ["Ti", "Ti", "Ti", "Ti", "N", "N", "N", "Ti", "Ti", "Ti", "Ti", "N", "N", "N", "N", "Ti", "Ti", "Ti", "Ti", "N", "N", "N", "N", "Ti", "Ti", "Ti", "Ti", "N", "N", "N", "Ga", "N", "N", "N", "Ga", "Ga", "Ga", "Ga", "Ga", "Ga", "N", "N", "N", "N", "Ga", "N", "Al", "Al", "Al", "Al", "Al", "Al", "Al", "Al", "N", "N", "N", "N", "N", "N", "N", "N", "Ga", "Ga", "Ga", "Ga", "Ga", "Ga", "Ga", "Ga", "N", "N", "N", "N", "N", "N", "N", "N", "Al", "Al", "Al", "Al", "Al", "Al", "Al", "Al", "N", "N", "N", "N", "N", "N", "N", "N", "Ga", "Ga", "Ga", "Ga", "Ga", "Ga", "Ga", "Ga", "N", "N", "N", "N", "N", "N", "N", "N", "Al", "Al", "Al", "Al", "Al", "Al", "Al", "Al", "N", "N", "N", "N", "N", "N", "N", "N", "Ga", "Ga", "Ga", "Ga", "Ga", "Ga", "Ga", "Ga", "N", "N", "N", "N", "N", "N", "N", "N", "Al", "Al", "Al", "Al", "Al", "Al", "Al", "Ti", "N", "N", "N", "N", "N", "N", "N", "N", "Ti", "Ti", "Ti", "Ti", "Ti", "N", "N", "Ti", "Ti", "N", "Ti", "N", "N", "N", "Ti", "Ti", "Ti", "Ti", "N", "N", "Ti", "Ti", "Ti", "Ti", "N", "N", "Ti", "Ti", "Ti", "Ti", "N", "N", "Ti", "Ti", "Ti", "Ti", "N", "N", "Ti", "Ti", "Ti", "Ti", "N", "N", "Ti", "Ti", "Ti", "Ti", "N", "N"], "cartesian_positions_angstrom": [[4.99, 0.528, -13.438], [1.842, 0.53, -13.436], [3.397, 6.652, -13.255], [0.26, 6.67, -13.255], [3.411, 10.144, -12.867], [0.266, 10.155, -12.84], [0.259, 4.686, -12.851], [3.397, 2.745, -12.566], [0.28, 2.739, -12.504], [4.967, 9.01, -12.013], [1.839, 9.006, -12.034], [4.961, 7.019, -11.982], [1.828, 7.006, -11.977], [5.036, 1.455, -11.638], [1.839, 1.481, -11.64], [5.044, 5.029, -11.351], [1.743, 4.999, -11.31], [0.314, 0.164, -10.971], [3.376, 0.193, -10.947], [0.151, 9.166, -10.288], [3.328, 9.152, -10.313], [3.41, 3.81, -10.713], [0.268, 3.741, -10.234], [3.359, 7.188, -10.477], [0.216, 7.21, -10.456], [4.839, 2.59, -10.132], [1.957, 2.499, -10.037], [4.93, 6.268, -9.679], [1.787, 6.273, -9.672], [3.606, 1.345, -9.382], [4.532, 0.88, -7.76], [6.166, -0.031, -7.339], [4.835, 2.766, -7.292], [1.6, 2.707, -7.385], [4.783, 6.344, -7.82], [1.624, 6.353, -7.816], [1.449, 0.786, -8.164], [6.27, 9.102, -8.124], [0.092, 3.728, -7.995], [3.207, 3.671, -7.516], [4.713, 8.214, -7.365], [1.554, 8.223, -7.371], [3.2, 5.485, -7.165], [0.061, 5.433, -7.204], [3.136, 9.095, -8.091], [2.972, 10.81, -7.238], [6.318, 5.447, -5.326], [1.567, 8.204, -5.42], [-0.026, -0.022, -5.415], [1.56, 2.686, -5.386], [3.167, 5.489, -5.286], [4.72, 8.203, -5.417], [3.083, 10.857, -5.368], [4.777, 2.715, -5.336], [4.748, 6.379, -4.814], [-0.003, 9.082, -4.838], [4.688, 0.896, -4.857], [0.031, 3.624, -4.804], [1.583, 6.383, -4.815], [3.142, 9.059, -4.816], [1.532, 0.9, -4.827], [3.156, 3.616, -4.877], [4.718, 6.356, -2.846], [0.0, 9.08, -2.846], [4.718, 0.908, -2.846], [0.0, 3.632, -2.846], [1.573, 6.356, -2.846], [3.145, 9.08, -2.846], [1.573, 0.908, -2.846], [3.145, 3.632, -2.846], [6.291, 5.448, -2.178], [1.573, 8.172, -2.178], [0.0, 0.0, -2.178], [1.573, 2.724, -2.178], [3.145, 5.448, -2.178], [4.718, 8.172, -2.178], [3.145, 10.896, -2.178], [4.718, 2.724, -2.178], [6.291, 5.448, -0.286], [1.573, 8.172, -0.286], [0.0, 0.0, -0.286], [1.573, 2.724, -0.286], [3.145, 5.448, -0.286], [4.718, 8.172, -0.286], [3.145, 10.896, -0.286], [4.718, 2.724, -0.286], [4.718, 6.356, 0.286], [0.0, 9.08, 0.286], [4.718, 0.908, 0.286], [0.0, 3.632, 0.286], [1.573, 6.356, 0.286], [3.145, 9.08, 0.286], [1.573, 0.908, 0.286], [3.145, 3.632, 0.286], [4.718, 6.356, 2.252], [0.0, 9.08, 2.252], [4.718, 0.908, 2.252], [0.0, 3.632, 2.252], [1.573, 6.356, 2.252], [3.145, 9.08, 2.252], [1.573, 0.908, 2.252], [3.145, 3.632, 2.252], [6.291, 5.448, 2.919], [1.573, 8.172, 2.919], [0.0, 0.0, 2.919], [1.573, 2.724, 2.919], [3.145, 5.448, 2.919], [4.718, 8.172, 2.919], [3.145, 10.896, 2.919], [4.718, 2.724, 2.919], [6.292, 5.454, 4.796], [1.574, 8.176, 4.808], [0.003, -0.007, 4.802], [1.574, 2.722, 4.792], [3.146, 5.454, 4.796], [4.719, 8.177, 4.808], [3.144, 10.889, 4.802], [4.719, 2.724, 4.8], [4.718, 6.353, 5.398], [0.0, 9.076, 5.415], [4.718, 0.906, 5.379], [0.003, 3.637, 5.389], [1.573, 6.354, 5.399], [3.145, 9.076, 5.415], [1.573, 0.912, 5.385], [3.142, 3.637, 5.389], [4.718, 0.878, 7.309], [0.021, 3.659, 7.316], [3.124, 3.659, 7.316], [1.572, 0.913, 7.323], [4.718, 6.362, 7.34], [1.572, 6.365, 7.341], [3.144, 9.064, 7.379], [0.001, 9.064, 7.379], [4.718, 2.732, 7.974], [0.002, 0.014, 8.009], [6.289, 5.454, 8.047], [3.142, 0.014, 8.009], [3.145, 5.455, 8.047], [1.572, 8.144, 8.066], [4.717, 8.144, 8.066], [1.572, 2.743, 8.028], [0.018, 0.047, 9.877], [3.13, 0.047, 9.878], [0.005, 5.451, 9.906], [3.141, 5.451, 9.906], [1.574, 2.708, 9.889], [1.572, 8.144, 9.955], [4.718, 8.145, 9.956], [4.72, 2.733, 9.902], [0.0, 9.113, 10.392], [3.143, 9.112, 10.392], [1.574, 0.949, 10.494], [4.719, 0.921, 10.486], [1.572, 6.27, 10.66], [4.718, 6.257, 10.666], [3.106, 3.676, 10.599], [0.04, 3.676, 10.601], [1.57, 4.248, 12.236], [4.715, 4.239, 12.267], [0.0, 9.244, 12.365], [3.146, 9.243, 12.364], [1.572, 1.209, 12.595], [4.719, 8.073, 12.687], [1.573, 8.073, 12.691], [4.717, 1.218, 12.657], [0.003, 6.64, 12.618], [3.144, 0.157, 12.883], [3.148, 6.64, 12.618], [0.001, 0.158, 12.883], [3.138, 4.802, 13.515], [0.006, 4.802, 13.515], [3.138, 2.953, 14.453], [0.005, 2.954, 14.452], [4.718, 8.359, 14.671], [1.572, 8.362, 14.676], [1.571, 1.546, 14.745], [4.717, 1.55, 14.746], [1.573, 5.33, 14.878], [4.718, 5.328, 14.877], [-0.002, 0.076, 14.988], [3.145, 0.076, 14.988], [0.004, 9.02, 15.871], [3.14, 9.02, 15.871], [-0.0, 7.093, 16.646], [3.146, 7.093, 16.645], [1.572, 1.986, 16.727], [4.717, 1.99, 16.723], [1.572, 5.714, 16.937], [4.718, 5.714, 16.941], [1.571, 9.474, 17.195], [4.716, 9.485, 17.16], [0.002, 4.38, 17.331], [3.144, 4.38, 17.331], [-0.003, 2.456, 18.069], [3.152, 2.455, 18.07], [0.021, 0.506, 18.609], [3.12, 0.506, 18.608], [1.575, 6.383, 18.891], [4.717, 6.378, 18.897], [1.571, 10.046, 19.159], [4.716, 10.158, 19.048], [1.574, 2.84, 19.43], [4.721, 2.853, 19.434], [-0.084, 8.827, 19.758], [3.223, 8.826, 19.761], [0.011, 6.856, 20.196], [3.136, 6.854, 20.204]]}, "structure_relaxed_in_r2scan": {"lattice_angstrom": [[6.291, 0.0, 0.0], [0.0, 10.896, 0.0], [-1.822, 4.334, 34.249]], "species": ["Ti", "Ti", "Ti", "Ti", "N", "N", "N", "Ti", "Ti", "Ti", "Ti", "N", "N", "N", "N", "Ti", "Ti", "Ti", "Ti", "N", "N", "N", "N", "Ti", "Ti", "Ti", "Ti", "N", "N", "N", "Ga", "N", "N", "N", "Ga", "Ga", "Ga", "Ga", "Ga", "Ga", "N", "N", "N", "N", "Ga", "N", "Al", "Al", "Al", "Al", "Al", "Al", "Al", "Al", "N", "N", "N", "N", "N", "N", "N", "N", "Ga", "Ga", "Ga", "Ga", "Ga", "Ga", "Ga", "Ga", "N", "N", "N", "N", "N", "N", "N", "N", "Al", "Al", "Al", "Al", "Al", "Al", "Al", "Al", "N", "N", "N", "N", "N", "N", "N", "N", "Ga", "Ga", "Ga", "Ga", "Ga", "Ga", "Ga", "Ga", "N", "N", "N", "N", "N", "N", "N", "N", "Al", "Al", "Al", "Al", "Al", "Al", "Al", "Al", "N", "N", "N", "N", "N", "N", "N", "N", "Ga", "Ga", "Ga", "Ga", "Ga", "Ga", "Ga", "Ga", "N", "N", "N", "N", "N", "N", "N", "N", "Al", "Al", "Al", "Al", "Al", "Al", "Al", "Ti", "N", "N", "N", "N", "N", "N", "N", "N", "Ti", "Ti", "Ti", "Ti", "Ti", "N", "N", "Ti", "Ti", "N", "Ti", "N", "N", "N", "Ti", "Ti", "Ti", "Ti", "N", "N", "Ti", "Ti", "Ti", "Ti", "N", "N", "Ti", "Ti", "Ti", "Ti", "N", "N", "Ti", "Ti", "Ti", "Ti", "N", "N", "Ti", "Ti", "Ti", "Ti", "N", "N", "Ti", "Ti", "Ti", "Ti", "N", "N"], "cartesian_positions_angstrom": [[4.975, 0.542, -13.478], [1.833, 0.54, -13.46], [3.387, 6.701, -13.255], [0.243, 6.647, -13.214], [3.402, 10.148, -12.944], [0.248, 10.184, -12.901], [0.248, 4.693, -12.774], [3.391, 2.732, -12.544], [0.255, 2.742, -12.55], [4.955, 9.009, -12.08], [1.825, 8.995, -12.121], [4.943, 6.994, -11.99], [1.815, 6.988, -11.987], [4.989, 1.475, -11.682], [1.838, 1.456, -11.627], [5.002, 5.03, -11.316], [1.759, 5.008, -11.271], [0.26, 0.178, -11.048], [3.405, 0.209, -11.022], [0.143, 9.187, -10.288], [3.299, 9.158, -10.335], [3.4, 3.839, -10.688], [0.267, 3.754, -10.124], [3.347, 7.201, -10.509], [0.193, 7.247, -10.488], [4.829, 2.592, -10.126], [1.936, 2.505, -10.017], [4.923, 6.296, -9.673], [1.764, 6.308, -9.671], [3.65, 1.257, -9.416], [4.539, 0.866, -7.788], [6.16, -0.042, -7.314], [4.828, 2.765, -7.305], [1.614, 2.718, -7.365], [4.773, 6.347, -7.828], [1.619, 6.354, -7.827], [1.438, 0.812, -8.109], [6.269, 9.089, -8.137], [0.101, 3.742, -8.029], [3.218, 3.678, -7.746], [4.704, 8.215, -7.338], [1.551, 8.218, -7.339], [3.196, 5.46, -7.17], [0.056, 5.44, -7.188], [3.128, 9.086, -8.125], [2.972, 10.802, -7.225], [6.315, 5.446, -5.333], [1.567, 8.203, -5.424], [-0.03, -0.02, -5.415], [1.578, 2.703, -5.413], [3.165, 5.462, -5.309], [4.716, 8.203, -5.422], [3.084, 10.859, -5.373], [4.762, 2.73, -5.375], [4.74, 6.376, -4.799], [-0.004, 9.083, -4.813], [4.686, 0.906, -4.837], [0.029, 3.624, -4.798], [1.588, 6.38, -4.798], [3.14, 9.064, -4.795], [1.534, 0.908, -4.816], [3.159, 3.616, -4.826], [4.718, 6.356, -2.846], [0.0, 9.08, -2.846], [4.718, 0.908, -2.846], [0.0, 3.632, -2.846], [1.573, 6.356, -2.846], [3.145, 9.08, -2.846], [1.573, 0.908, -2.846], [3.145, 3.632, -2.846], [6.291, 5.448, -2.178], [1.573, 8.172, -2.178], [0.0, 0.0, -2.178], [1.573, 2.724, -2.178], [3.145, 5.448, -2.178], [4.718, 8.172, -2.178], [3.145, 10.896, -2.178], [4.718, 2.724, -2.178], [6.291, 5.448, -0.286], [1.573, 8.172, -0.286], [0.0, 0.0, -0.286], [1.573, 2.724, -0.286], [3.145, 5.448, -0.286], [4.718, 8.172, -0.286], [3.145, 10.896, -0.286], [4.718, 2.724, -0.286], [4.718, 6.356, 0.286], [0.0, 9.08, 0.286], [4.718, 0.908, 0.286], [0.0, 3.632, 0.286], [1.573, 6.356, 0.286], [3.145, 9.08, 0.286], [1.573, 0.908, 0.286], [3.145, 3.632, 0.286], [4.718, 6.356, 2.252], [0.0, 9.08, 2.252], [4.718, 0.908, 2.252], [0.0, 3.632, 2.252], [1.573, 6.356, 2.252], [3.145, 9.08, 2.252], [1.573, 0.908, 2.252], [3.145, 3.632, 2.252], [6.291, 5.448, 2.919], [1.573, 8.172, 2.919], [0.0, 0.0, 2.919], [1.573, 2.724, 2.919], [3.145, 5.448, 2.919], [4.718, 8.172, 2.919], [3.145, 10.896, 2.919], [4.718, 2.724, 2.919], [6.291, 5.453, 4.809], [1.573, 8.177, 4.821], [0.002, -0.005, 4.818], [1.573, 2.723, 4.807], [3.145, 5.453, 4.809], [4.718, 8.177, 4.821], [3.144, 10.891, 4.818], [4.718, 2.723, 4.812], [4.718, 6.356, 5.384], [0.0, 9.078, 5.405], [4.718, 0.909, 5.378], [0.002, 3.636, 5.381], [1.573, 6.356, 5.384], [3.145, 9.078, 5.405], [1.573, 0.914, 5.384], [3.144, 3.636, 5.381], [4.718, 0.89, 7.335], [0.013, 3.65, 7.334], [3.132, 3.65, 7.334], [1.573, 0.912, 7.347], [4.718, 6.363, 7.344], [1.573, 6.364, 7.344], [3.145, 9.067, 7.39], [0.0, 9.067, 7.39], [4.718, 2.734, 7.973], [0.002, 0.009, 7.998], [6.29, 5.454, 8.006], [3.144, 0.009, 7.998], [3.146, 5.454, 8.007], [1.573, 8.148, 8.042], [4.718, 8.148, 8.045], [1.573, 2.743, 8.017], [0.021, 0.035, 9.902], [3.124, 0.035, 9.902], [0.006, 5.474, 9.896], [3.139, 5.475, 9.898], [1.573, 2.708, 9.912], [1.572, 8.126, 9.971], [4.719, 8.125, 9.974], [4.718, 2.732, 9.962], [0.002, 9.098, 10.391], [3.144, 9.098, 10.39], [1.573, 0.949, 10.459], [4.718, 0.92, 10.448], [1.572, 6.281, 10.576], [4.719, 6.263, 10.578], [3.108, 3.699, 10.572], [0.037, 3.698, 10.571], [1.574, 4.224, 12.231], [4.717, 4.219, 12.245], [-0.002, 9.238, 12.377], [3.148, 9.236, 12.374], [1.574, 1.205, 12.62], [4.718, 8.068, 12.7], [1.573, 8.073, 12.701], [4.718, 1.214, 12.682], [0.006, 6.645, 12.854], [3.142, 0.152, 12.784], [3.139, 6.646, 12.862], [0.003, 0.155, 12.784], [3.14, 4.75, 13.53], [0.006, 4.751, 13.528], [3.134, 2.889, 14.404], [0.012, 2.889, 14.404], [4.72, 8.43, 14.698], [1.572, 8.434, 14.7], [1.573, 1.497, 14.706], [4.718, 1.506, 14.708], [1.572, 5.239, 14.916], [4.72, 5.229, 14.907], [-0.003, 0.051, 14.98], [3.146, 0.05, 14.978], [0.001, 9.038, 15.93], [3.144, 9.037, 15.928], [0.0, 7.08, 16.588], [3.152, 7.079, 16.586], [1.573, 1.992, 16.703], [4.718, 1.995, 16.695], [1.573, 5.723, 16.937], [4.72, 5.716, 16.928], [1.574, 9.486, 17.216], [4.716, 9.48, 17.202], [-0.003, 4.406, 17.331], [3.147, 4.407, 17.334], [-0.0, 2.478, 18.04], [3.149, 2.477, 18.042], [0.013, 0.55, 18.646], [3.129, 0.548, 18.644], [1.574, 6.44, 18.872], [4.718, 6.409, 18.874], [1.568, 10.073, 19.179], [4.716, 10.152, 19.108], [1.576, 2.868, 19.386], [4.723, 2.897, 19.386], [-0.063, 8.834, 19.774], [3.197, 8.835, 19.761], [-0.002, 6.862, 20.209], [3.148, 6.87, 20.191]]}}], "notes_on_the_results": {"notes": ["in all of its cells the two crystals have mixed, so the interface isn't abrupt: the barrier there is that of the mixed layer found, and not of the contact's own crystal and face, and the interface energy includes the heat of that reaction, as far as this thin cell and short search let it go", "the search could add or remove atoms at the chemical potentials given, as if from a reservoir, and the interface energy includes what that gained; had the two crystals been their only source, with pure elements left over or the alloy's proportions shifted, the same cells would give 0.65 J/m², or less if those elements reacted in turn"]}, "run_times": ["structure search with the learned potential PET-MAD, 6 runs (160 to 211 atoms): 861 to 1,026 s each on 16 vCPUs (AMD EPYC).", "r²SCAN relaxation in our DFT code, 2 runs (208 to 211 atoms): 473 to 510 s each on 16 vCPUs (AMD EPYC, Intel Xeon).", "r²SCAN single point in our DFT code (211 atoms): 2,629 s on 16 vCPUs (Intel Xeon).", "r²SCAN single point in our DFT code (208 atoms): 259 s on 16 vCPUs (AMD EPYC)."]}